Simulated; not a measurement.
{"material": "Hg₀.₀₆₂₅Zn₀.₉₃₇₅Se₀.₅Te₀.₅/Al₀.₇₅Ga₀.₂₅As₀.₆₈₇₅Sb₀.₃₁₂₅ on InP(110)", "family": "junctions between semiconductors of different families", "design": {"substrate": "InP", "face": "110", "first": "Hg0.0625Zn0.9375Se0.5Te0.5", "second": "Al0.75Ga0.25As0.6875Sb0.3125"}, "junction": "Hg₀.₀₆₂₅Zn₀.₉₃₇₅Se₀.₅Te₀.₅/Al₀.₇₅Ga₀.₂₅As₀.₆₈₇₅Sb₀.₃₁₂₅ on InP(110)", "substrate": "InP", "face": "110", "method": "VASP. Each layer is strained to the substrate's lattice and relaxed in r²SCAN+rVV10. Its band edges are HSE06's, plus the shift that spin–orbit coupling gives the valence edge in r²SCAN. A superlattice of the two, relaxed in r²SCAN, lines them up. An alloy's conduction edge is the centre of its lowest unfolded valley. Its valence edge comes from the centre of its cell's three top levels, split again by the standard three-band formula, with its parents' calculated splitting under this strain and the cell's own strength of spin–orbit coupling.", "check_against_measurements": {"summary": "Against 14 measured junctions between families, the barrier for holes missed by 0.38 eV on average and by up to 0.75. Ten have germanium or its tin alloy as one side, six of them from one laboratory, and all ten steps came out too large in size. Only two join a III–V to a II–VI, and both came out about 0.2 eV too small. The other two, with silicon and copper chloride, came out 0.6 eV too small, and silicon-rich layers were left out of these rules after that was seen. Ten were measured on (001), where the offset depends on the interface's make-up, and all were calculated on (110). Barriers for electrons missed by 0.34 on average, their changes were no better than predicting none, and the gaps weren't scored.", "properties": {"barrier for holes": {"bar": "missed, with values 0.38 eV off on average against a bar of 0.34, though its error in a change is 0.17 where predicting no change has 0.49", "least_change_taken_as_resolved": "0.65 eV"}}, "failed": {"barrier for electrons": "an error in a change of 0.34 eV, against a bar of 0.17 and 0.33 for predicting no change"}}, "limits": "The atoms are at rest and the interfaces abrupt. Each layer is taken as coherent and uniform, whether or not it could be grown so. This method's gaps are mostly too small, by up to about 0.3 eV in cubic III–V compounds, 0.5 in cubic II–VI ones and 0.9 in ZnO, so it can close a narrow gap that is really open. Real interfaces between families mix and dope each other, which is left out. Against the centre of the top levels in cells of 256 atoms, in r²SCAN without spin–orbit coupling, an alloy's valence edge was mostly within 0.04 eV, but up to 0.12 too low in alloys of very unlike anions, whose highest, partly localised level lay up to 0.18 above it. The small cell also mixes the valleys, so the conduction edge can lie 0.3 eV above the cell's lowest level, and is then uncertain by about 0.1.", "definition": "A barrier is the step in energy that a carrier meets in passing from the first layer into the second, as the mean of the superlattice's two interfaces. For electrons it is the second layer's conduction edge less the first's, and for holes the first layer's valence edge less the second's.", "barriers_eV": {"HSE06": {"electrons": 0.295, "holes": -0.548}, "HSE06 with spin–orbit coupling": {"electrons": 0.295, "holes": -0.448}}, "alignment_as_calculated": "of type II, with electrons in the first layer and holes in the second, whose edges lie 1.31 eV apart, though its smaller barrier is near enough to zero for the method's error to change the type", "first_layer": {"material": "Hg0.0625Zn0.9375Se0.5Te0.5", "cell": "one special quasirandom structure of 32 atoms", "unstrained_a_by_Vegards_law_A": 5.897, "mean_strain_in_plane_percent": -0.2, "strain_along_growth_axis_percent": 0.22, "mean_tensile_stress_in_plane_GPa": -0.1, "mean_bond_lengths_A": {"Hg–Se": 2.65, "Hg–Te": 2.761, "Zn–Se": 2.472, "Zn–Te": 2.619}, "band_gap_eV": {"HSE06": 1.961, "HSE06 with spin–orbit coupling": 1.755}, "HSE06_valleys_above_conduction_edge_eV": {"Γ": [0.0], "L": [0.9, 0.93, 0.88, 0.85], "X": [1.3, 1.31, 1.24], "Δ": [1.36, 1.35, 1.3]}, "splitting_of_top_two_valence_bands_from_its_parents_under_this_strain_eV": 0.015, "small_cells_own_highest_level_above_the_valence_edge_eV": 0.041, "structure_before_relaxing": {"cell_A": [[8.323, 0.0, 0.0], [0.0, 11.77, 0.0], [0.0, 0.0, 8.35]], "symbols": ["Hg", "Te", "Zn", "Te", "Zn", "Se", "Zn", "Se", "Zn", "Se", "Zn", "Se", "Zn", "Se", "Zn", "Se", "Zn", "Te", "Zn", "Te", "Zn", "Te", "Zn", "Te", "Zn", "Te", "Zn", "Te", "Zn", "Se", "Zn", "Se"], "positions_A": [[0.0, 0.0, 1.044], [0.0, 1.471, 3.131], [2.081, 2.942, 3.131], [2.081, 4.414, 1.044], [0.0, 0.0, 5.219], [0.0, 1.471, 7.306], [2.081, 2.942, 7.306], [2.081, 4.414, 5.219], [0.0, 5.885, 1.044], [0.0, 7.356, 3.131], [2.081, 8.828, 3.131], [2.081, 10.299, 1.044], [0.0, 5.885, 5.219], [0.0, 7.356, 7.306], [2.081, 8.828, 7.306], [2.081, 10.299, 5.219], [4.161, 0.0, 1.044], [4.161, 1.471, 3.131], [6.242, 2.942, 3.131], [6.242, 4.414, 1.044], [4.161, 0.0, 5.219], [4.161, 1.471, 7.306], [6.242, 2.942, 7.306], [6.242, 4.414, 5.219], [4.161, 5.885, 1.044], [4.161, 7.356, 3.131], [6.242, 8.828, 3.131], [6.242, 10.299, 1.044], [4.161, 5.885, 5.219], [4.161, 7.356, 7.306], [6.242, 8.828, 7.306], [6.242, 10.299, 5.219]]}, "structure_after_relaxing": {"cell_A": [[8.323, 0.0, 0.0], [0.0, 11.77, 0.0], [0.0, 0.0, 8.358]], "symbols": ["Hg", "Te", "Zn", "Te", "Zn", "Se", "Zn", "Se", "Zn", "Se", "Zn", "Se", "Zn", "Se", "Zn", "Se", "Zn", "Te", "Zn", "Te", "Zn", "Te", "Zn", "Te", "Zn", "Te", "Zn", "Te", "Zn", "Se", "Zn", "Se"], "positions_A": [[0.068, 0.024, 0.959], [0.03, 1.522, 3.268], [2.111, 3.087, 3.247], [2.055, 4.467, 1.008], [0.013, -0.122, 5.304], [0.034, 1.514, 7.139], [2.001, 2.973, 7.188], [2.054, 4.5, 5.257], [0.015, 6.104, 1.05], [0.037, 7.41, 3.174], [2.001, 8.898, 3.165], [2.141, 10.127, 1.021], [0.09, 5.999, 5.23], [0.038, 7.404, 7.281], [2.091, 8.801, 7.294], [2.052, 10.235, 5.26], [4.044, -0.119, 1.045], [4.124, 1.406, 3.166], [6.208, 2.977, 3.136], [6.279, 4.474, 1.002], [4.16, -0.214, 5.237], [4.129, 1.413, 7.289], [6.327, 2.864, 7.288], [6.254, 4.494, 5.251], [4.161, 6.0, 0.937], [4.134, 7.376, 3.181], [6.333, 8.799, 3.27], [6.172, 10.139, 1.022], [4.056, 5.895, 5.337], [4.135, 7.395, 7.268], [6.248, 8.699, 7.192], [6.28, 10.239, 5.262]]}}, "second_layer": {"material": "Al0.75Ga0.25As0.6875Sb0.3125", "cell": "one special quasirandom structure of 32 atoms", "unstrained_a_by_Vegards_law_A": 5.815, "mean_strain_in_plane_percent": 1.2, "strain_along_growth_axis_percent": -0.63, "mean_tensile_stress_in_plane_GPa": 1.7, "mean_bond_lengths_A": {"Al–As": 2.49, "Al–Sb": 2.635, "Ga–As": 2.495, "Ga–Sb": 2.623}, "band_gap_eV": {"HSE06": 1.708, "HSE06 with spin–orbit coupling": 1.602}, "HSE06_valleys_above_conduction_edge_eV": {"X": [0.0, 0.02, 0.0], "Γ": [0.01], "Δ": [0.05, 0.04, 0.06], "L": [0.09, 0.08, 0.27, 0.26]}, "splitting_of_top_two_valence_bands_from_its_parents_under_this_strain_eV": 0.1, "small_cells_own_highest_level_above_the_valence_edge_eV": 0.042, "structure_before_relaxing": {"cell_A": [[8.323, 0.0, 0.0], [0.0, 11.77, 0.0], [0.0, 0.0, 8.165]], "symbols": ["Al", "As", "Al", "As", "Ga", "As", "Al", "As", "Al", "As", "Al", "Sb", "Ga", "As", "Al", "Sb", "Al", "Sb", "Al", "As", "Al", "As", "Al", "As", "Al", "As", "Al", "As", "Ga", "Sb", "Ga", "Sb"], "positions_A": [[0.0, 0.0, 1.021], [0.0, 1.471, 3.062], [2.081, 2.942, 3.062], [2.081, 4.414, 1.021], [0.0, 0.0, 5.103], [0.0, 1.471, 7.144], [2.081, 2.942, 7.144], [2.081, 4.414, 5.103], [0.0, 5.885, 1.021], [0.0, 7.356, 3.062], [2.081, 8.828, 3.062], [2.081, 10.299, 1.021], [0.0, 5.885, 5.103], [0.0, 7.356, 7.144], [2.081, 8.828, 7.144], [2.081, 10.299, 5.103], [4.161, 0.0, 1.021], [4.161, 1.471, 3.062], [6.242, 2.942, 3.062], [6.242, 4.414, 1.021], [4.161, 0.0, 5.103], [4.161, 1.471, 7.144], [6.242, 2.942, 7.144], [6.242, 4.414, 5.103], [4.161, 5.885, 1.021], [4.161, 7.356, 3.062], [6.242, 8.828, 3.062], [6.242, 10.299, 1.021], [4.161, 5.885, 5.103], [4.161, 7.356, 7.144], [6.242, 8.828, 7.144], [6.242, 10.299, 5.103]]}, "structure_after_relaxing": {"cell_A": [[8.323, 0.0, 0.0], [0.0, 11.77, 0.0], [0.0, 0.0, 8.172]], "symbols": ["Al", "As", "Al", "As", "Ga", "As", "Al", "As", "Al", "As", "Al", "Sb", "Ga", "As", "Al", "Sb", "Al", "Sb", "Al", "As", "Al", "As", "Al", "As", "Al", "As", "Al", "As", "Ga", "Sb", "Ga", "Sb"], "positions_A": [[-0.091, 0.098, 1.028], [-0.017, 1.562, 3.041], [1.968, 3.026, 3.049], [2.045, 4.425, 1.017], [-0.006, 0.18, 5.095], [-0.015, 1.566, 7.166], [2.071, 2.971, 7.167], [2.052, 4.418, 5.108], [-0.005, 5.845, 1.015], [-0.016, 7.278, 3.048], [2.081, 8.636, 3.059], [2.053, 10.308, 1.028], [-0.02, 5.865, 5.119], [-0.03, 7.269, 7.17], [1.946, 8.707, 7.148], [2.045, 10.314, 5.097], [4.269, -0.012, 0.923], [4.175, 1.556, 3.05], [6.352, 3.044, 3.063], [6.277, 4.419, 1.017], [4.162, 0.096, 5.229], [4.178, 1.579, 7.187], [6.252, 2.988, 7.15], [6.273, 4.413, 5.107], [4.165, 5.742, 1.11], [4.183, 7.271, 3.042], [6.25, 8.727, 2.97], [6.286, 10.298, 1.027], [4.182, 5.78, 5.027], [4.18, 7.298, 7.163], [6.352, 8.802, 7.228], [6.275, 10.312, 5.102]]}}, "superlattice_before_relaxing": {"cell_A": [[8.323, 0.0, 0.0], [0.0, 11.77, 0.0], [0.0, 0.0, 33.06]], "symbols": ["Hg", "Te", "Zn", "Te", "Zn", "Se", "Zn", "Se", "Zn", "Se", "Zn", "Se", "Zn", "Se", "Zn", "Se", "Zn", "Te", "Zn", "Te", "Zn", "Te", "Zn", "Te", "Zn", "Te", "Zn", "Te", "Zn", "Se", "Zn", "Se", "Hg", "Te", "Zn", "Te", "Zn", "Se", "Zn", "Se", "Zn", "Se", "Zn", "Se", "Zn", "Se", "Zn", "Se", "Zn", "Te", "Zn", "Te", "Zn", "Te", "Zn", "Te", "Zn", "Te", "Zn", "Te", "Zn", "Se", "Zn", "Se", "Al", "As", "Al", "As", "Ga", "As", "Al", "As", "Al", "As", "Al", "Sb", "Ga", "As", "Al", "Sb", "Al", "Sb", "Al", "As", "Al", "As", "Al", "As", "Al", "As", "Al", "As", "Ga", "Sb", "Ga", "Sb", "Al", "As", "Al", "As", "Ga", "As", "Al", "As", "Al", "As", "Al", "Sb", "Ga", "As", "Al", "Sb", "Al", "Sb", "Al", "As", "Al", "As", "Al", "As", "Al", "As", "Al", "As", "Ga", "Sb", "Ga", "Sb"], "positions_A": [[0.068, 0.024, 0.959], [0.03, 1.522, 3.268], [2.111, 3.087, 3.247], [2.055, 4.467, 1.008], [0.013, 11.648, 5.304], [0.034, 1.514, 7.139], [2.001, 2.973, 7.188], [2.054, 4.5, 5.257], [0.015, 6.104, 1.05], [0.037, 7.41, 3.174], [2.001, 8.898, 3.165], [2.141, 10.127, 1.021], [0.09, 5.999, 5.23], [0.038, 7.404, 7.281], [2.091, 8.801, 7.294], [2.052, 10.235, 5.26], [4.044, 11.651, 1.045], [4.124, 1.406, 3.166], [6.208, 2.977, 3.136], [6.279, 4.474, 1.002], [4.16, 11.556, 5.237], [4.129, 1.413, 7.289], [6.327, 2.864, 7.288], [6.254, 4.494, 5.251], [4.161, 6.0, 0.937], [4.134, 7.376, 3.181], [6.333, 8.799, 3.27], [6.172, 10.139, 1.022], [4.056, 5.895, 5.337], [4.135, 7.395, 7.268], [6.248, 8.699, 7.192], [6.28, 10.239, 5.262], [0.068, 0.024, 9.317], [0.03, 1.522, 11.626], [2.111, 3.087, 11.605], [2.055, 4.467, 9.366], [0.013, 11.648, 13.662], [0.034, 1.514, 15.497], [2.001, 2.973, 15.546], [2.054, 4.5, 13.615], [0.015, 6.104, 9.408], [0.037, 7.41, 11.532], [2.001, 8.898, 11.523], [2.141, 10.127, 9.379], [0.09, 5.999, 13.589], [0.038, 7.404, 15.639], [2.091, 8.801, 15.652], [2.052, 10.235, 13.618], [4.044, 11.651, 9.403], [4.124, 1.406, 11.525], [6.208, 2.977, 11.494], [6.279, 4.474, 9.36], [4.16, 11.556, 13.595], [4.129, 1.413, 15.647], [6.327, 2.864, 15.646], [6.254, 4.494, 13.609], [4.161, 6.0, 9.295], [4.134, 7.376, 11.539], [6.333, 8.799, 11.628], [6.172, 10.139, 9.38], [4.056, 5.895, 13.696], [4.135, 7.395, 15.627], [6.248, 8.699, 15.55], [6.28, 10.239, 13.62], [8.232, 0.098, 17.744], [8.305, 1.562, 19.757], [1.968, 3.026, 19.765], [2.045, 4.425, 17.733], [8.317, 0.18, 21.811], [8.308, 1.566, 23.883], [2.071, 2.971, 23.883], [2.052, 4.418, 21.825], [8.317, 5.845, 17.731], [8.306, 7.278, 19.764], [2.081, 8.636, 19.776], [2.053, 10.308, 17.744], [8.303, 5.865, 21.835], [8.292, 7.269, 23.886], [1.946, 8.707, 23.864], [2.045, 10.314, 21.814], [4.269, 11.758, 17.639], [4.175, 1.556, 19.766], [6.352, 3.044, 19.779], [6.277, 4.419, 17.734], [4.162, 0.096, 21.945], [4.178, 1.579, 23.904], [6.252, 2.988, 23.867], [6.273, 4.413, 21.824], [4.165, 5.742, 17.827], [4.183, 7.271, 19.759], [6.25, 8.727, 19.687], [6.286, 10.298, 17.743], [4.182, 5.78, 21.743], [4.18, 7.298, 23.879], [6.352, 8.802, 23.945], [6.275, 10.312, 21.818], [8.232, 0.098, 25.916], [8.305, 1.562, 27.929], [1.968, 3.026, 27.937], [2.045, 4.425, 25.905], [8.317, 0.18, 29.983], [8.308, 1.566, 32.055], [2.071, 2.971, 32.055], [2.052, 4.418, 29.996], [8.317, 5.845, 25.903], [8.306, 7.278, 27.936], [2.081, 8.636, 27.948], [2.053, 10.308, 25.916], [8.303, 5.865, 30.007], [8.292, 7.269, 32.058], [1.946, 8.707, 32.036], [2.045, 10.314, 29.986], [4.269, 11.758, 25.811], [4.175, 1.556, 27.938], [6.352, 3.044, 27.951], [6.277, 4.419, 25.906], [4.162, 0.096, 30.117], [4.178, 1.579, 32.076], [6.252, 2.988, 32.039], [6.273, 4.413, 29.996], [4.165, 5.742, 25.999], [4.183, 7.271, 27.931], [6.25, 8.727, 27.858], [6.286, 10.298, 25.915], [4.182, 5.78, 29.915], [4.18, 7.298, 32.051], [6.352, 8.802, 32.117], [6.275, 10.312, 29.99]]}, "superlattice_after_relaxing": {"cell_A": [[8.323, 0.0, 0.0], [0.0, 11.77, 0.0], [0.0, 0.0, 33.06]], "symbols": ["Hg", "Te", "Zn", "Te", "Zn", "Se", "Zn", "Se", "Zn", "Se", "Zn", "Se", "Zn", "Se", "Zn", "Se", "Zn", "Te", "Zn", "Te", "Zn", "Te", "Zn", "Te", "Zn", "Te", "Zn", "Te", "Zn", "Se", "Zn", "Se", "Hg", "Te", "Zn", "Te", "Zn", "Se", "Zn", "Se", "Zn", "Se", "Zn", "Se", "Zn", "Se", "Zn", "Se", "Zn", "Te", "Zn", "Te", "Zn", "Te", "Zn", "Te", "Zn", "Te", "Zn", "Te", "Zn", "Se", "Zn", "Se", "Al", "As", "Al", "As", "Ga", "As", "Al", "As", "Al", "As", "Al", "Sb", "Ga", "As", "Al", "Sb", "Al", "Sb", "Al", "As", "Al", "As", "Al", "As", "Al", "As", "Al", "As", "Ga", "Sb", "Ga", "Sb", "Al", "As", "Al", "As", "Ga", "As", "Al", "As", "Al", "As", "Al", "Sb", "Ga", "As", "Al", "Sb", "Al", "Sb", "Al", "As", "Al", "As", "Al", "As", "Al", "As", "Al", "As", "Ga", "Sb", "Ga", "Sb"], "positions_A": [[0.023, 0.226, 0.718], [0.041, 1.358, 3.302], [2.091, 2.944, 3.35], [2.038, 4.351, 1.101], [0.02, 11.544, 5.374], [0.038, 1.427, 7.208], [2.001, 2.901, 7.248], [2.056, 4.43, 5.308], [0.004, 6.043, 1.057], [0.035, 7.345, 3.199], [1.999, 8.843, 3.193], [2.099, 10.209, 1.102], [0.089, 5.932, 5.255], [0.042, 7.316, 7.323], [2.101, 8.703, 7.325], [2.064, 10.142, 5.309], [4.051, 11.778, 0.87], [4.116, 1.299, 3.179], [6.229, 2.807, 3.199], [6.291, 4.344, 1.069], [4.168, 11.473, 5.26], [4.134, 1.342, 7.307], [6.334, 2.794, 7.312], [6.26, 4.411, 5.261], [4.17, 5.868, 1.06], [4.134, 7.318, 3.247], [6.334, 8.748, 3.295], [6.188, 10.211, 1.096], [4.067, 5.829, 5.397], [4.151, 7.304, 7.346], [6.26, 8.625, 7.258], [6.282, 10.148, 5.322], [0.055, -0.025, 9.428], [0.036, 1.453, 11.758], [2.117, 3.021, 11.691], [2.064, 4.38, 9.437], [0.013, 11.589, 13.805], [-0.007, 1.417, 15.755], [1.992, 2.993, 15.804], [2.055, 4.401, 13.723], [0.021, 6.008, 9.442], [0.039, 7.329, 11.56], [2.001, 8.823, 11.504], [2.134, 10.061, 9.386], [0.086, 5.89, 13.585], [-0.006, 7.304, 15.648], [2.066, 8.729, 15.592], [2.053, 10.166, 13.578], [4.038, 11.581, 9.422], [4.121, 1.329, 11.551], [6.206, 2.893, 11.557], [6.29, 4.376, 9.41], [4.172, 11.49, 13.624], [4.169, 1.424, 15.639], [6.338, 2.958, 15.865], [6.263, 4.396, 13.671], [4.178, 5.908, 9.369], [4.135, 7.297, 11.608], [6.337, 8.723, 11.684], [6.17, 10.07, 9.442], [4.07, 5.808, 13.756], [4.171, 7.323, 15.71], [6.268, 8.806, 15.751], [6.286, 10.165, 13.683], [8.243, 0.054, 17.797], [8.305, 1.65, 19.695], [1.973, 3.124, 19.706], [2.052, 4.535, 17.687], [8.318, 0.257, 21.744], [8.308, 1.636, 23.811], [2.071, 3.038, 23.833], [2.054, 4.478, 21.783], [8.324, 5.913, 17.705], [8.307, 7.336, 19.739], [2.075, 8.683, 19.733], [2.046, 10.262, 17.647], [8.305, 5.918, 21.802], [8.294, 7.344, 23.846], [1.942, 8.791, 23.832], [2.046, 10.388, 21.763], [4.265, 11.65, 17.773], [4.174, 1.64, 19.733], [6.345, 3.146, 19.735], [6.27, 4.537, 17.712], [4.159, 0.179, 21.913], [4.176, 1.645, 23.877], [6.25, 3.052, 23.831], [6.271, 4.475, 21.799], [4.16, 5.871, 17.709], [4.183, 7.337, 19.688], [6.256, 8.772, 19.66], [6.297, 10.277, 17.701], [4.181, 5.841, 21.677], [4.175, 7.376, 23.805], [6.353, 8.877, 23.888], [6.271, 10.391, 21.766], [8.228, 0.163, 25.823], [8.296, 1.642, 27.803], [1.969, 3.092, 27.854], [2.044, 4.503, 25.841], [8.322, 0.212, 29.802], [8.327, 1.725, 31.732], [2.108, 3.003, 31.845], [2.062, 4.519, 29.886], [8.316, 5.923, 25.866], [8.3, 7.35, 27.907], [2.075, 8.702, 27.957], [2.05, 10.375, 25.911], [8.324, 5.963, 30.002], [8.349, 7.348, 32.075], [1.971, 8.836, 32.164], [2.041, 10.364, 30.031], [4.269, 11.823, 25.777], [4.178, 1.624, 27.901], [6.344, 3.133, 27.896], [6.272, 4.501, 25.854], [4.149, 0.151, 30.073], [4.137, 1.587, 32.045], [6.2, 2.975, 31.854], [6.258, 4.528, 29.931], [4.161, 5.824, 25.929], [4.181, 7.358, 27.857], [6.247, 8.803, 27.81], [6.285, 10.366, 25.862], [4.161, 5.89, 29.847], [4.135, 7.331, 32.022], [6.34, 8.72, 31.976], [6.265, 10.373, 29.948]]}, "run_times": ["r²SCAN+rVV10 relaxation of a strained layer in VASP, 2 runs (32 atoms): 1,059 to 3,239 s each on 16 vCPUs (AMD EPYC).", "r²SCAN and HSE06 levels of a strained layer in VASP, 2 runs (32 atoms): 793 to 2,457 s each on 16 vCPUs (AMD EPYC).", "r²SCAN levels of a strained layer, without and with spin–orbit coupling, in VASP, 2 runs (32 atoms): 366 to 998 s each on 16 vCPUs (AMD EPYC).", "r²SCAN relaxation of the superlattice in VASP (128 atoms): 2,149 s on 60 vCPUs (Intel Xeon)."]}